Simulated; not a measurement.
{"formula": "Bi12GeO20", "space_group": "I23", "property": "point defect", "of": {"defect": "interstitial Bi"}, "method": {"name": "HSE06 supercell at one k-point, with the atoms held where r²SCAN left them after a search in PBEsol, and corrected for its size", "program": "VASP 6.6.1, with our DFT code for the band gap and the permittivities, and pydefect 0.10.1 for the correction", "known_error": "This sort of defect wasn't checked systematically, but donors' levels deeper than 0.1 eV were 0.3 eV from measured ones on average, and anion vacancies' 0.5 eV."}, "notes": ["Charges from +3 to +1 were calculated, in a supercell of 66 atoms whose images lie 10.2 Å apart. There, at one mean-value k-point, away from Γ, VASP relaxed ten defect structures with PBEsol, and then, with r²SCAN, the best at each charge that the defect held. A relaxation stops, often at its first step in the second functional, once it is predicted to gain under 4 meV more in the first or 8 meV in the second, and that gain is counted. One that runs out of steps may have up to 50 meV left. The size correction (after Kumagai and Oba) uses a static permittivity of 37.", "Each charge's spin was chosen in PBEsol, at a k-point that splits degenerate levels, so a higher one may be the true one. Only its likeliest places were calculated, so a lower one may have been missed. Only the nearest neighbours are listed, so longer bonds may be left out.", "The remaining notes are on the crystal's structure and ground state.", "With spin–orbit coupling a gap in r²SCAN is usually too narrow, so it needn't be nearer the real one than the gap without."], "caution": "Some of these results are doubtful; see the notes after them.", "values": {"host_band_gap_eV": 3.62, "stable_charges": [3, 2, 1, 0], "further_charges_may_be_stable": true, "transition_levels": [{"charges": "+3/+2", "above_valence_band_eV": 2.92, "below_conduction_band_eV": 0.71}, {"charges": "+2/+1", "above_valence_band_eV": 3.07, "below_conduction_band_eV": 0.56}, {"charges": "+1/0", "above_valence_band_eV": null, "below_conduction_band_eV": null}]}, "structure": {"cell": {"a": 10.191}, "sites": [["Bi", "24f", 0.0165, 0.1762, 0.6813], ["Ge", "2a", 0, 0, 0], ["O", "8c", 0.1004, 0.1004, 0.1004], ["O", "8c", 0.3049, 0.3049, 0.3049], ["O", "24f", 0.0127, 0.3663, 0.2514]], "relaxed_in": "r²SCAN", "starting_structure": "a measured one from the Crystallography Open Database"}, "ground_state": {"method": "r²SCAN", "program": "our DFT code", "energy_above_hull_meV_per_atom": 0, "magnetic_order": "none"}, "notes_on_the_results": {"notes": ["VASP then ran HSE06 on three of the defect's structures and on the perfect cell, with the atoms held. Those are the states that were stable in r²SCAN or might become so, and the hybrid hasn't tested any other charge. The valence-band top is the perfect cell's highest level, moved by r²SCAN's step from its k-point to the true top, and the gap of 3.6 eV is HSE06's by our DFT code. These values leave out spin–orbit coupling, which narrows the ground state's gap by 0.32 eV.", "As the Fermi level rises through the gap, the defect's charge goes from +3 to +2, then +1, then 0. (+3/+2) lies 2.92 eV above the valence-band top and 0.71 eV below the conduction-band bottom. (+2/+1) lies 3.07 eV above the valence-band top and 0.56 eV below the conduction-band bottom. (+1/0) isn't settled: at a charge of 0, its electron might trap itself in so polar a crystal, and no distortion that would trap it was calculated. It isn't known whether the defect can turn negative.", "Counting from the valence-band top, the study from r²SCAN's energies, in the same gap, has (+3/+2) at 2.82 eV; (+2/+1) at 3.03 eV; (+1/0) not settled.", "At a charge of +3, it has 4 O at 2.11 to 2.29 Å. At a charge of +2, with one unpaired electron and 34% of the atoms' spin on one Bi, it has 4 O at 2.21 to 2.33 Å. At a charge of +1, it has 4 O at 2.29 to 2.36 Å.", "At a charge of +3 and +1 at least one starting structure didn't settle, or rearranged the whole cell, and is left out. The search stops at a charge of +3, though the defect has more electrons to lose. So a level may be missing where the Fermi level is low.", "The charge +2 is stable by only 0.07 eV, which is within this method's error, so it may not be stable at all. In such a compound of Bi, HSE06's gap may be too wide as well as too narrow, and the levels' depths err with it.", "The remaining notes are on the crystal's structure and ground state.", "The ground state's band edges weren't searched for again with spin–orbit coupling, so its gap with that may be too wide.", "Without spin–orbit coupling, a wide gap in r²SCAN of an oxide of Bi is typically within about 10% of the measured edge of absorption."]}, "run_times": {"this_property": ["Our DFT code, r²SCAN single point (33 atoms, 5×5×5 k-mesh): 55 s on 4 vCPUs (Intel Xeon 6975P-C).", "Our DFT code, HSE06 single point with band energies (33 atoms, 3×3×3 k-mesh, bands at 2 k-points): 2.7 min on 16 vCPUs (Intel Xeon).", "Our DFT code, r²SCAN single point with band energies (33 atoms, 32 k-points, bands at 4 k-points): 27 s on 4 vCPUs (AMD EPYC).", "Our DFT code, r²SCAN DFPT Γ-point phonons, permittivity and Born charges with their ground state (33 atoms, 3×3×3 k-mesh, further k-points of its own for the field's response): 2.0 min on 16 vCPUs (AMD EPYC).", "pydefect, finite-size charge corrections, 17 runs: 2 to 3 s each on 4 vCPUs (AMD EPYC), summing to 46 s.", "Its runs, timed or not, include those on the perfect crystal, and the semilocal search for the defect's structures."]}}